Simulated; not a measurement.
{"formula": "C2H6N8O3", "space_group": "P-1", "property": "refractive index and optical absorption", "method": {"name": "r²SCAN+rVV10 by independent particles, moved to HSE06's gap, without excitons, local fields, phonons or spin–orbit coupling", "program": "dft", "known_error": "In our tests on three crystals of molecules or rare-gas atoms the refractive index was 6 to 9% too high, partly because their relaxed cells are denser than the measured ones."}, "notes": ["Local fields, which are strong in a molecule or a molecular ion, would lower the index most along its bonds, and can halve the birefringence, though they hardly changed a carbonate's.", "The onsets rest on HSE06's gap, which is too narrow in such crystals, and leave out excitons, which lower a real edge and so take back much of that error, or reverse it. In our two tests, that gap lay 0.3 and 0.4 eV above the measured edge of absorption.", "Coordinates of k are in the reciprocal axes of the conventional cell.", "The remaining notes are on the crystal's structure and ground state.", "In a crystal of molecules, the gap in r²SCAN+rVV10 was typically 35 to 45% narrower than by G₀W₀ in our tests."], "values": {"refractive_index_at_long_wavelengths": 1.78, "electronic_permittivity": 3.16, "refractive_index_at_589_nm": 1.86, "refractive_index_at_589_nm_by_polarisation": {"perpendicular to the bc plane": 1.48, "at 31° from b": 1.9, "at 20° from c": 2.13}, "birefringence_at_long_wavelengths": 0.53, "birefringence_at_589_nm": 0.655, "abbe_number": 9.9, "onset_of_direct_absorption_at_1_per_μm_eV": 3.02, "onset_above_band_gap_eV": 0.07, "onset_of_direct_absorption_at_10_per_μm_eV": 3.33, "direct_absorption_at_589_nm_per_μm": 0, "efficiency_of_an_ideal_solar_cell_0.5_μm_thick_by_direct_absorption_percent": 4.2}, "structure": {"cell": {"a": 5.876, "b": 7.514, "c": 8.205, "alpha": 79.47, "beta": 89.37, "gamma": 82.94}, "sites": [["C", "2i", 0.244, 0.0259, 0.3303], ["C", "2i", 0.2581, 0.5369, 0.8147], ["H", "2i", 0.2188, 0.2692, 0.8464], ["H", "2i", 0.2286, 0.3531, 0.0283], ["H", "2i", 0.2561, 0.4524, 0.5917], ["H", "2i", 0.2469, 0.6678, 0.012], ["H", "2i", 0.2891, 0.804, 0.8249], ["H", "2i", 0.2884, 0.6805, 0.5829], ["O", "2i", 0.2443, 1.0009, 0.0585], ["O", "2i", 0.2498, 0.0779, 0.7178], ["O", "2i", 0.2642, 0.7535, 0.246], ["N", "2i", 0.2103, 0.3789, 0.9033], ["N", "2i", 0.2278, 0.2492, 0.4537], ["N", "2i", 0.2284, 0.2064, 0.3041], ["N", "2i", 0.2438, 0.0901, 0.5624], ["N", "2i", 0.2511, 0.9203, 0.2022], ["N", "2i", 0.2546, 0.9461, 0.4895], ["N", "2i", 0.2826, 0.5546, 0.6517], ["N", "2i", 0.2832, 0.6762, 0.8903]], "relaxed_in": "r²SCAN+rVV10", "starting_structure": "a measured one from the Crystallography Open Database"}, "ground_state": {"method": "r²SCAN+rVV10", "program": "dft", "energy_above_hull_meV_per_atom": 398, "magnetic_order": "none"}, "notes_on_the_results": {"notes": ["Every transition is moved up by 0.93 eV, which makes the least direct gap 3.02 eV, as in HSE06. The band gap in HSE06 is 2.96 eV, and without phonons nothing is absorbed between the two.", "The transition across r²SCAN+rVV10's least direct gap, at the zone-boundary point k = (0, 0, 0.5), is forbidden or nearly so: its Kane energy 2|p|²/m is under 0.01 eV. The first transition at that point whose mean Kane energy is 1 eV or more lies 2.38 eV higher.", "Some polarisation reaches 1 per μm at 3.02 eV, and at 3.48 eV all of them do, a spread of 0.46 eV. The first polarisation lies at 24° from c and the last at 38° from a, 75° apart.", "Up to 10 eV, the mean ε₂, smoothed by 0.1 eV, has peaks of 2.9 at 3.6 eV, 4.1 at 5.4 eV, 4.0 at 7.7 eV and 1.4 at 9.5 eV.", "Sunlight (AM1.5G) offers 2.1 mA/cm² above the band gap of 2.96 eV, of which a film 500 nm thick on a mirror, with no reflection at its front, absorbs 1.7 by direct transitions. With only the radiative loss of a perfect absorber with that gap, a film's efficiency would be 4.2%."]}, "run_times": {"this_property": ["HSE06 single point with band energies (38 atoms, 30 k-points, bands at 7 k-points): 33 s on 16 vCPUs (AMD EPYC).", "r²SCAN+rVV10 single point with independent-particle optics (38 atoms, 60 k-points, 161 bands, k·p interpolation between the k-points): 32 s on 16 vCPUs (AMD EPYC).", "r²SCAN+rVV10 single point with independent-particle optics (38 atoms, 60 k-points, 1 k-point for the optics, 49 empty bands): 24 s on 16 vCPUs (AMD EPYC).", "Together these used 24 vCPU-minutes."]}}